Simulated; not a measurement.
{"formula": "Hf3FeRh2GaAl2", "space_group": "Imm2", "property": "relaxed structure and formation energy", "method": {"name": "r²SCAN", "program": "dft", "known_error": "On magnetic metals in our tests, it missed measured formation enthalpies by 0.08 eV per atom and volumes by 2% on average. Its competing phases and elements may have used any of our builds. Put on one zero, their energies agreed within 0.13 meV per atom in nine of ten, but about one magnetic run in fifty ended in another state."}, "notes": ["A learned potential took the relaxation's first steps, and DFT finished it. No distortion of lower symmetry was looked for, except any that an order of spins or orbitals brings, so the crystal may be unstable against one.", "The values with spin–orbit coupling rest on a further run, with no atom moved and the spins started along c. All the others leave it out.", "The hull is built from a list of measured and predicted phases of these elements, in the same method. Most of those were relaxed by a learned potential and then loosely by DFT, which in a few left the potential's cell as it was.", "In our tests the cohesive energies of 22 transition metals missed by 0.4 eV per atom on average, and a compound carries its elements' errors in proportion.", "The states at the Fermi level are averaged over about 0.1 eV.", "A label such as Hf1 counts that element's sites, in the structure's order.", "Our list of phases has no other structure of this formula, so none was compared.", "r²SCAN puts the magnetic metals Cr, Fe and Co too low in energy beside many of their compounds, so one that has been made can seem unstable, most of all where that element is among its competing phases. In our tests, the formation energies of CoSb, Co₂P, Zr₂Co, HfCo₂, FeGe, FeSi and Cr₃Si lay about 0.1 to 0.2 eV per atom above measured ones, but those of Pt's alloys with Cr or Fe (CrPt₃, FePt, FePt₃ and Fe₃Pt) lay about as far below.", "r²SCAN can give a metal moments that are too large, or that the real one lacks, and can choose the wrong order."], "caution": "Some of these results are doubtful; see the notes after them.", "values": {"formation_energy_eV_per_atom": -0.7, "energy_above_hull_meV_per_atom": 63, "cohesive_energy_eV_per_atom": 5.66, "band_gap_eV": 0.0, "states_at_fermi_level_per_eV_per_atom": 0.39, "unenhanced_sommerfeld_coefficient_mJ_per_K2_per_mol_of_atoms": 0.92, "density_g_per_cm3": 10.36, "volume_Å3_per_atom": 16.4, "magnetic_order": "ferromagnetic", "kind_of_order_is_decided_in_this_method": false, "net_moment_μB_per_formula_unit": 1.99, "formation_energy_with_spin_orbit_eV_per_atom": -0.701, "band_gap_with_spin_orbit_eV": 0.0, "states_at_fermi_level_with_spin_orbit_per_eV_per_atom": 0.41, "dimensions_of_bonding": 3, "is_polar": true, "nearest_neighbours_Å": {"Fe–Al": 2.45, "Fe–Ga": 2.45, "Rh–Al": 2.62, "Hf–Rh": 2.75}, "neighbours": {"Hf1 and Hf2": "4 Rh at 2.75 to 2.81 Å, 2 Ga at 2.86 to 3.05 Å, 1 Fe at 2.81 to 2.87 Å, 4 Al at 2.91 to 3.08 Å and 2 Hf at 3.15 to 3.25 Å", "Fe": "4 Al (2 at 2.45 and 2 at 2.66 Å), 2 Ga at 2.45 and 2.68 Å, 1 Fe at 2.58 Å and 3 Hf (2 at 2.81 and 1 at 2.87 Å)", "Rh1 and Rh2": "2 Al at 2.62 to 2.74 Å, 1 Ga at 2.69 to 2.77 Å, 6 Hf at 2.75 to 2.81 Å and 2 Rh at 3.20 Å", "Ga1": "2 Fe at 2.45 Å, 2 Rh at 2.69 Å, 6 Hf (2 at 2.86 and 4 at 2.96 Å) and 2 Ga at 3.21 Å", "Ga2": "2 Fe at 2.68 Å, 2 Rh at 2.77 Å, 6 Hf (4 at 2.94 and 2 at 3.05 Å), 2 Ga at 3.21 Å and 2 Al at 3.23 Å", "Al1": "2 Fe at 2.45 Å, 2 Rh at 2.62 and 2.64 Å, 6 Hf (2 at 2.91, 2 at 2.99 and 2 at 3.01 Å) and 2 Al at 3.21 Å", "Al2": "2 Fe at 2.66 Å, 2 Rh at 2.73 and 2.74 Å, 6 Hf (2 at 2.96, 2 at 2.98 and 2 at 3.08 Å), 3 Al (1 at 3.18 and 2 at 3.21 Å) and 1 Ga at 3.23 Å"}, "lowest_mixture_of_other_formulas": [{"formula": "HfRhAl", "space_group": "Pnma", "share_of_atoms": 0.5, "formation_energy_eV_per_atom": -0.913, "structure_is_from": "our own calculations"}, {"formula": "HfGa", "space_group": "I4_1/amd", "share_of_atoms": 0.222, "formation_energy_eV_per_atom": -0.604, "structure_is_by_analogy": true}, {"formula": "HfFe2", "space_group": "Fd-3m", "share_of_atoms": 0.167, "formation_energy_eV_per_atom": -0.256, "structure_is_from": "the Materials Project"}, {"formula": "RhAl", "space_group": "Pm-3m", "share_of_atoms": 0.111, "formation_energy_eV_per_atom": -1.167, "structure_is_from": "the Materials Project"}], "energy_above_that_mixture_meV_per_atom": 63}, "structure": {"cell": {"a": 6.396, "b": 12.612, "c": 7.32}, "sites": [["Hf", "4c", 0.2491, 0, 0], ["Hf", "8e", 0.2462, 0.1912, 0.4163], ["Fe", "4c", 0.2013, 0, 0.6099], ["Rh", "4d", 0, 0.1715, 0.1071], ["Rh", "4d", 0, 0.334, 0.6065], ["Ga", "2a", 0, 0, 0.3245], ["Ga", "2b", 0, 0.5, 0.8537], ["Al", "4d", 0, 0.1425, 0.7529], ["Al", "4d", 0, 0.3741, 0.2386]], "relaxed_in": "r²SCAN", "before_relaxation": {"source": "a calculated one from the Open Quantum Materials Database", "space_group": "Amm2", "cell": {"a": 3.378, "b": 12.328, "c": 7.157}, "sites": [["Hf", "2a", 0, 0, 0], ["Hf", "4d", 0, 0.1956, 0.4037], ["Fe", "2a", 0, 0, 0.6018], ["Rh", "4e", 0.5, 0.1687, 0.0985], ["Ga", "2b", 0.5, 0, 0.3435], ["Al", "4e", 0.5, 0.127, 0.7309]]}}, "notes_on_the_results": {"notes": ["The crystal's relaxation began in space group Amm2 with 9 atoms in the primitive cell, and didn't keep that symmetry.", "The formation energy is relative to hcp Hf, ferromagnetic bcc Fe, fcc Rh, α-Ga and fcc Al.", "The HfGa in the mixture lies 29 meV per atom below a measured form, which is in space group Pbcm (COD 1522450).", "The magnetic order is undecided, since an order that lay near or below parallel spins in rougher runs has no final run on this structure."]}, "run_times": {"relaxation_and_ground_state": ["The learned potential PET-OMat, first guess at the structure, which DFT may not use (9 atoms): 9 s on 4 vCPUs (AMD EPYC).", "r²SCAN single point, 18 runs (9 atoms): from 12 s (224 k-points, light settings) to 58 s (384 k-points, spin-polarised, light settings) on 4 vCPUs (AMD EPYC), summing to 10 min.", "r²SCAN single point, 29 runs (spin-polarised): from 19 s (18 atoms, 120 k-points, light settings) to 3.3 min (36 atoms, 180 k-points) on 16 vCPUs (AMD EPYC), summing to 31 min.", "r²SCAN relaxation, 13 runs (spin-polarised): from 35 s (9 atoms, 240 k-points, 7 steps) to 6.2 min (36 atoms, 180 k-points, 5 steps) on 16 vCPUs (AMD EPYC), summing to 36 min.", "r²SCAN single point with band energies (18 atoms, 300 k-points, bands at 233 k-points, spin-polarised): 3.1 min on 16 vCPUs (AMD EPYC).", "r²SCAN single point with density of states (18 atoms, 75 k-points, 600-point k-mesh for the density of states, spin-polarised): 52 s on 16 vCPUs (AMD EPYC).", "r²SCAN+SOC single point with density of states (18 atoms, 75 k-points, 600-point k-mesh for the density of states): 4.6 min on 16 vCPUs (AMD EPYC).", "Together these used 21 vCPU-hours."]}}